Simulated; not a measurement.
{"what": "the O 1s and N 1s XPS lines at a defect", "defect": "a vacancy of Ti", "place": "in the electrode's outer plane at interface 1", "stack": "orthorhombic Hf₀.₅Zr₀.₅O₂ between TiN(111) electrodes with 5.6 more O per nm²", "series": ["XPS lines: The electrode's outermost Ti site at interface 1, in a stack of orthorhombic Hf₀.₅Zr₀.₅O₂ between TiN(111) electrodes with 5.6 more O per nm², by what takes it", "XPS lines: A vacancy of Ti, in a stack of orthorhombic Hf₀.₅Zr₀.₅O₂ between TiN(111) electrodes with 5.6 more O per nm², by its depth"], "model": "The clean cell has 374 atoms and an area of 160 Å², with sides of 15.2 and 10.5 Å. It repeats the electrode and the oxide with no vacuum, so it's a shorted capacitor with two interfaces, whose outer planes of metal are 18.1 Å apart. The electrode is 7 atomic planes of rock-salt TiN(111), ending in Ti. It's strained by +1.6% and +1.3% in the plane, to fit the oxide, which has r²SCAN's lattice. The oxide has 9 O atoms beyond its formula for each interface. Its interior is polarised across the layers, from interface 2 towards interface 1, and its planes of Hf and Zr alternate. From interface 1 to 2, its planes of 12 cations have 20, 24, 25, 24, 24, 24 and 21 O atoms before, between and after them. The oxide's first layer at interface 1 is polarised the other way, which makes a head-to-head wall about 5 Å in, with an extra O atom. The learned potential PET-MAD annealed its faces from 2200 K, with springs that kept the electrode whole and the layers from mixing. r²SCAN took the lowest of 3 such stacks, tried 14 local disturbances on it (none of the last round lowered it by over 0.06 eV), and relaxed its atoms and period. It is one model, and a real interface has many structures. The Zr atoms at the head-to-head wall can trap electrons, which then count in the charge state of a defect beside them.", "method": "XPS binding energies by ΔSCF in VASP 6.6.1, with plane waves to 420 eV and PAW potentials, in the meta-GGA r²SCAN, the meta-GGA LAK and the GGA PBEsol, each self-consistent. A binding energy is the total energy with one core electron taken from one atom, less the ground state's, with the atoms held. The valence electrons relax about the hole. The hole is spherical and has no spin, and the other core electrons are frozen, so there are no multiplets, spin–orbit splittings, satellites or widths. The structures were relaxed beforehand in our DFT code's r²SCAN. The runs have the one k-point (¼, ¼, 0), 0.2 eV of Gaussian smearing and no spin. The electron goes to the Fermi level, so the cell stays neutral. The hole's periodic images are removed by this study's own model of a Gaussian charge between grounded plates, with the oxide's calculated optical permittivity. The metal's electrons screen the hole, partly on its own atom, whose gain is counted in the bands within about 1 eV of the Fermi level. Holes are made only in the metal and within about 5.5 Å of it, since in so small a cell a further one and its images can pull the oxide's conduction band down to the Fermi level. The defect has the lowest form that a search found near its site, from starts that were built by rule or proposed by learned potentials. It's named as it was built, and its bonds show what it became. Only a few of the added and near atoms have a hole. Most near ones were picked for a bond to an added atom or for the largest change of their potential in our DFT code, so they aren't typical. The Fermi level sets its charge. Its own images are removed by that model too, with the static permittivity and a charge that is fitted to the far atoms' levels. The PAW files are Hf_sv_GW, N, O, Ti_sv and Zr_sv. Where mixing didn't settle, a run went on by direct minimisation, and any error from FEXCP is that first try's.", "known_errors": "Against measurements, this study's HSE06 values (r²SCAN's at metals) were off on average by 0.32 eV (28.4%) in 55 shifts of atoms at interfaces or defects (with the right sign in 50 of the 51 of 0.3 eV or more), 0.33 eV (12.1%) in 16 shifts between layers (with the right sign in 16 of the 16 of 0.3 eV or more) and 0.42 eV (42% of a typical shift of 1 eV) in 38 lines counted from another element's or from a metal's Fermi level. Our marks are 25% with nine right signs in ten for each of the first two groups, and 0.5 eV for the third. By those, the first misses. Without GeO₂'s values, whose miss led us to change Ge's PAW file, the first group was 0.29 eV (26.6%) off, and the first misses. 49 more measured values have no calculated one. A measured peak's assignment to a bonding is itself often inferred, and some were measured on another shell, as Ga's and Ge's 3d. Of the shifts in the first two groups, O's 12 were 0.50 eV (32.1%) off. As a test of the frozen core, HSE06's shifts between gas molecules were set against all-electron ΔSCF in PySCF: O 1s was, on average over 15 shifts, 0.02 eV (1%) off; N 1s was, on average over 5 shifts, 0.07 eV (2%) off. The oxide's binding energies include this model's interface dipole, and are probably too high: against 18 measurements, such stacks' barriers for electrons in our DFT code's HSE06 were 0.8 eV off on average (25%) with oxidised interfaces and 1.3 eV (42%) with stoichiometric ones, mostly too low. In r²SCAN, in two stacks on Ru, a 4 × 4 mesh of k-points lowered the metal's line by 0.12 to 0.13 eV, which can be most of a metal atom's shift, and six of the oxide's by up to 0.06 eV (6% of a shift of 1 eV). In four stacks, twice the area moved eight of the oxide's lines by −0.07 to +0.12 eV. It raised most those whose hole draws part of an electron into the oxide, as happens where the barrier is low. ", "notes": ["The oxide's first layer at interface 1 is polarised the other way, which makes a head-to-head wall about 5 Å in, with an extra O atom. The Zr atoms at the head-to-head wall can trap electrons, which then count in the charge state of a defect beside them.", "No value is given where the hole and its periodic images pull an empty level of the oxide down to the Fermi level, and so draw electrons from the metal, which sudden photoemission need not do. That is so in r²SCAN, LAK and PBEsol for O186 in the clean stack and O174 in the clean stack."], "conventions": "A shift is positive where the binding energy is higher, and counts from a layer's mean line in the clean stack: O 1s from that of the orthorhombic Hf₀.₅Zr₀.₅O₂ and N 1s from that of the electrode. A mean line is that of the layer's regular inner atoms, with their mean initial state and the mean screening of up to three of them. In the oxide they are those 3 to 5.5 Å from the metal, which screens them more than it would a thick film, and so unevenly that this zero is uncertain by a few tenths of an eV. A shift's initial-state part is that of the core's Kohn–Sham level in the ground state, and its final-state part is the rest, which comes from how the hole is screened. Each binding energy is calculated as a difference from the same line in a gas, and put on an absolute scale by the measured O 1s at 539.9 eV in H₂O (as given in Huang, J. Chem. Theory Comput., 20, 7990, 2024) and N 1s at 405.56 eV in NH₃ (as given in Huang, J. Chem. Theory Comput., 20, 7990, 2024). A shift uses no measured value. Bader charges are our DFT code's, in r²SCAN, without the hole. Atoms keep their numbers in the clean stack. A depth counts from the plane that divides two layers, which an interface's own atoms can lie on either side of. Added atoms follow the last. A change is an atom's binding energy with the defect, less its own in the clean stack. Places in Å count from the defect's centre, with z across the layers.", "mean_lines_of_the_clean_stack": [{"line": "N 1s", "layer": "electrode", "inner_atoms": 20, "of_which_a_hole_counts_in_the_mean": 1, "shift_eV": "the zero", "N 1s binding energy from the Fermi level, eV": {"r²SCAN": 396.98, "LAK": 396.9, "PBEsol": 397.24}, "standard_deviation_of_their_initial_state_shifts_in_PBEsol_eV": 0.02}, {"line": "O 1s", "layer": "orthorhombic Hf₀.₅Zr₀.₅O₂", "inner_atoms": 49, "of_which_a_hole_counts_in_the_mean": 1, "shift_eV": "the zero", "O 1s binding energy from the Fermi level, eV": {"r²SCAN": 531.78, "LAK": 531.75, "PBEsol": 531.77}, "standard_deviation_of_their_initial_state_shifts_in_PBEsol_eV": 0.37, "part of the line that is screening by the other layers, in the continuum model, eV": -0.31}], "the_same_atoms_in_the_clean_stack": [{"atom": "O143", "place": "1.5 Å outside the electrode's outer plane at interface 1", "bonds_angstrom": {"Hf154": 2.135, "Ti121": 2.171, "Hf156": 2.274, "Ti138": 2.321, "Ti137": 2.485}, "bader_charge": -1.44, "O 1s shift, eV": {"r²SCAN": 0.02, "LAK": 0.07, "PBEsol": 0.0}, "parts_of_PBEsol's_shift_eV": {"initial_state": 0.51, "final_state": -0.51}, "O 1s binding energy from the Fermi level, eV": {"r²SCAN": 531.8, "LAK": 531.82, "PBEsol": 531.77}}, {"atom": "N101", "place": "1.1 Å into the electrode from the electrode's outer plane at interface 1", "bonds_angstrom": {"Ti138": 2.067, "Ti121": 2.068, "Ti122": 2.083, "Ti83": 2.105, "Ti99": 2.12, "Ti81": 2.13}, "bader_charge": -1.9, "N 1s shift, eV": {"r²SCAN": 0.63, "LAK": 0.64, "PBEsol": 0.58}, "parts_of_PBEsol's_shift_eV": {"initial_state": 0.45, "final_state": 0.13}, "N 1s binding energy from the Fermi level, eV": {"r²SCAN": 397.61, "LAK": 397.54, "PBEsol": 397.82}}, {"atom": "N104", "place": "1.1 Å into the electrode from the electrode's outer plane at interface 1", "bonds_angstrom": {"Ti121": 2.055, "Ti124": 2.06, "Ti125": 2.064, "Ti83": 2.101, "Ti86": 2.108, "Ti82": 2.118}, "bader_charge": -1.89, "N 1s shift, eV": {"r²SCAN": 0.64, "LAK": 0.65, "PBEsol": 0.59}, "parts_of_PBEsol's_shift_eV": {"initial_state": 0.42, "final_state": 0.17}, "N 1s binding energy from the Fermi level, eV": {"r²SCAN": 397.62, "LAK": 397.55, "PBEsol": 397.83}}], "with_the_defect": [{"place": "in the electrode's outer plane at interface 1", "atoms_with_a_hole": [{"atom": "O143", "which": "2.3 Å from the defect's centre", "place": "1.5 Å into the orthorhombic Hf₀.₅Zr₀.₅O₂ from the electrode's outer plane at interface 1", "bonds_angstrom": {"Hf154": 2.103, "Hf156": 2.203, "Ti138": 2.227, "Ti137": 2.412}, "bader_charge": -1.39, "O 1s shift, eV": {"r²SCAN": -0.46, "LAK": -0.39, "PBEsol": -0.46}, "parts_of_PBEsol's_shift_eV": {"initial_state": -0.03, "final_state": -0.43}, "O 1s binding energy from the Fermi level, eV": {"r²SCAN": 531.32, "LAK": 531.36, "PBEsol": 531.31}, "its_gain_of_electrons_with_the_hole_in_r²SCAN": 0.0, "change_eV": {"r²SCAN": -0.48, "LAK": -0.47, "PBEsol": -0.46}, "parts_of_PBEsol's_change_eV": {"initial_state": -0.53, "final_state": 0.07}}, {"atom": "N101", "which": "2.1 Å from the defect's centre", "place": "1.1 Å into the electrode from the electrode's outer plane at interface 1", "bonds_angstrom": {"Ti138": 2.005, "Ti122": 2.041, "Ti83": 2.063, "Ti99": 2.075, "Ti81": 2.15}, "bader_charge": -1.74, "N 1s shift, eV": {"r²SCAN": -0.05, "LAK": -0.05, "PBEsol": -0.09}, "parts_of_PBEsol's_shift_eV": {"initial_state": -0.13, "final_state": 0.04}, "N 1s binding energy from the Fermi level, eV": {"r²SCAN": 396.92, "LAK": 396.84, "PBEsol": 397.15}, "change_eV": {"r²SCAN": -0.68, "LAK": -0.69, "PBEsol": -0.67}, "parts_of_PBEsol's_change_eV": {"initial_state": -0.58, "final_state": -0.09}}, {"atom": "N104", "which": "2.1 Å from the defect's centre", "place": "1.1 Å into the electrode from the electrode's outer plane at interface 1", "bonds_angstrom": {"Ti125": 1.998, "Ti124": 2.012, "Ti83": 2.055, "Ti82": 2.064, "Ti86": 2.154}, "bader_charge": -1.72, "N 1s shift, eV": {"r²SCAN": -0.02, "LAK": -0.02, "PBEsol": -0.06}, "parts_of_PBEsol's_shift_eV": {"initial_state": -0.13, "final_state": 0.07}, "N 1s binding energy from the Fermi level, eV": {"r²SCAN": 396.95, "LAK": 396.88, "PBEsol": 397.17}, "change_eV": {"r²SCAN": -0.66, "LAK": -0.67, "PBEsol": -0.65}, "parts_of_PBEsol's_change_eV": {"initial_state": -0.56, "final_state": -0.09}}], "near_atoms_angstrom": {"N104": [1.51, -0.86, -1.13], "N120": [-1.55, -0.88, -1.13], "N101": [0.0, 1.82, -1.13], "O143": [-1.39, 0.93, 1.51], "O363": [1.64, 1.0, 1.34], "O142": [-0.26, -1.87, 1.51], "Ti83": [1.46, 0.87, -2.23], "Ti99": [-1.47, 0.86, -2.23], "Ti82": [-0.01, -1.69, -2.25], "Ti125": [2.9, 0.04, -0.01], "Ti140": [-1.52, -2.53, -0.02], "Ti138": [-1.46, 2.58, 0.01], "Ti124": [1.53, -2.55, -0.03], "Ti137": [-3.01, 0.03, -0.03], "Ti122": [1.5, 2.62, 0.0], "Hf156": [0.3, 1.78, 2.64], "Hf154": [-1.8, -0.77, 2.67]}, "PBEsol's initial-state changes of the near atoms' lines, with no hole, eV": {"N104 1s": -0.56, "N120 1s": -0.54, "N101 1s": -0.58, "O143 1s": -0.53, "O363 1s": -0.53, "O142 1s": -0.59, "Ti83 2p": -0.01, "Ti99 2p": 0.04, "Ti82 2p": 0.02, "Ti125 2p": 0.13, "Ti140 2p": 0.11, "Ti138 2p": 0.16, "Ti124 2p": 0.09, "Ti137 2p": 0.08, "Ti122 2p": 0.07, "Hf156 4f": -0.28, "Hf154 4f": -0.17}}], "agreement_of_the_functionals_on_the_changes": {"margin": 0.1, "all methods": {"on_each_atom's_sign": {"agree": 3, "disagree": 0}, "on_each_pair's_order": {"agree": 2, "disagree": 0, "too_close_to_tell": 1}}, "LAK against r²SCAN": {"on_each_atom's_sign": {"agree": 3, "disagree": 0}, "on_each_pair's_order": {"agree": 2, "disagree": 0, "too_close_to_tell": 1}, "mean_difference": -0.00333, "mean_absolute_difference_as_percent_of_the_mean_size": 1.6, "mean_absolute_difference_in_changes_between_atoms_as_percent_of_their_mean_size": 10.0}, "PBEsol against r²SCAN": {"on_each_atom's_sign": {"agree": 3, "disagree": 0}, "on_each_pair's_order": {"agree": 2, "disagree": 0, "too_close_to_tell": 1}, "mean_difference": 0.0133, "mean_absolute_difference_as_percent_of_the_mean_size": 2.2, "mean_absolute_difference_in_changes_between_atoms_as_percent_of_their_mean_size": 5.0}}, "median minutes for one hole on 32 CPUs, with each functional starting from the last one's orbitals": {"PBEsol": 26.4, "r²SCAN": 18.0, "LAK": 20.7}, "run_times": ["single points of the ground state in VASP, in PBEsol, then r²SCAN, then LAK, 2 runs (373 to 374 atoms): 4,543 to 8,249 s each on 32 vCPUs (AMD EPYC, Intel Xeon).", "single points with a core hole in VASP, in PBEsol, then r²SCAN, then LAK, 10 runs (373 to 374 atoms): 2,807 to 10,112 s each on 32 vCPUs (AMD EPYC, Intel Xeon)."]}